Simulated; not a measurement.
{"title": "First ligand exchange, on hydroxylated monoclinic ZrO₂(001), with 7.5 bridging OH per nm²: AlMe₂Cl monomer binds at O–H and loses Me as CH₄", "sort": "first ligand exchange", "process": "Steps of this sort occur in a precursor's half-cycle of atomic layer deposition. These molecules and this surface are one of many combinations that were calculated for comparison, and need not be a working process.", "equation": "O–H* + AlMe₂Cl → O–AlMeCl* + CH₄", "notation": "A star marks what is bound to the surface. Me is methyl. AlMe₂Cl arrives as a monomer. Such compounds can form dimers or chains, and the energies leave out what it takes to part those.", "surface": "hydroxylated monoclinic ZrO₂(001), with 7.5 bridging OH per nm²", "molecules": ["AlMe₂Cl, chlorodimethylaluminium (DMAC)", "CH₄, methane"], "series": [{"series": "on several surfaces: AlMe₂Cl monomer binds at X–H and loses Me as CH₄", "what_changes": "the surface", "here": "hydroxylated monoclinic ZrO₂(001), with 7.5 bridging OH per nm²"}, {"series": "on hydroxylated monoclinic ZrO₂(001), with 7.5 bridging OH per nm²: a precursor of Al binds at O–H and loses Me as CH₄", "what_changes": "the rest of the precursor", "here": "AlMe₂Cl monomer"}, {"series": "on hydroxylated monoclinic ZrO₂(001), with 7.5 bridging OH per nm²: AlMe₂Cl monomer loses one Me after another, the first as it arrives from the gas", "what_changes": "the number of ligands already lost", "here": 0}], "method": {"slab": "The slab was cut from the bulk crystal, with 4 trilayers, of which the lowest is held. Water was split on it, at places that were sought with the learned potential PET-MAD and ranked in r²SCAN+rVV10. Its back has the same ending, which is held too. The cell has r²SCAN+rVV10's own lattice constants. For this record DFT relaxed all but the 36 held atoms of the slab's 120 (Zr₃₂H₁₆O₇₂), in a periodic cell of 10.26 by 10.46 Å at 90° (1.07 nm²) that is 27.5 Å high.", "dft": "Plane-wave PAW DFT in our DFT code, with a cutoff of 540 eV (around which the plane waves fade out), the Γ point alone, Gaussian smearing of 0.01 eV and a dipole correction. Each gas is one molecule in a box, at the same cutoff. Structures were converged on r²SCAN+rVV10's own forces, to 0.03 eV/Å unless a doubt says otherwise, by our optimiser, in which a learned potential only chooses the next point. Each energy is then a single point with a search for lower electronic states, magnetic ones included. The values in HSE06-D3(BJ), rev-vdW-DF2, RPBE and ωB97M-V are such single points on r²SCAN+rVV10's structures, and not those methods' own minima or saddles. RPBE has no dispersion term, so can put a state that dispersion binds, as it does a large adsorbed molecule, far too high.", "search": "Paths were searched with the potential PET-MAD (PET-MAD-S 1.6, learned from r²SCAN without spin), with D3(BJ) added. From 28 choices of reacting atoms it relaxed 214 poses with the bonds half made, tried to climb from 32 of them to saddles, and drove the bonds from 20 other starts, and found 44 paths, repeats included. The choices were of these sorts: at an OH bonded to two Zr, with that group's own hydrogen; at an OH bonded to two Zr, with the proton of a neighbour, an OH bonded to two Zr; at an O atom bonded to two Zr, with the proton of a neighbour, an OH bonded to two Zr; at an OH bonded to two Zr, with that group's own hydrogen, from a start that also touches an OH bonded to two Zr; at an OH bonded to two Zr, with that group's own hydrogen, from a start that also touches an O atom bonded to two Zr. A second learned potential made 179 further searches for saddles and relaxed 200 poses of the adsorbed gas. 10 of the lowest paths were then tried in DFT. The record gives one that runs downhill from the gas if there is one, and otherwise the lowest, preferring those without side reactions. Each saddle has a negative curvature in DFT, and was followed down on both sides. A lower path, or another reaction altogether, may exist. Any barrier between the gas and the path's start wasn't searched for in DFT.", "zero_point_terms": "They are harmonic, from the vibrations of 16 atoms at and around the reacting bonds, with all the others held. Each is for r²SCAN+rVV10's own states, and needn't suit a method whose value is between others.", "warnings": "The optimiser's points go through the program's interface for dynamics, which can warn of a trajectory's energy whenever the search jumps to an unrelated structure. A real change of electronic state at a given structure shows against its single point, and is then listed as a doubt."}, "known_errors": ["This sort of step missed our check against measurements. Against 4 measured apparent activation energies, of silanes with silica's OH and of water with Al–CH₃, with zero-point terms added, r²SCAN+rVV10 was off by 0.27 eV on average (31% of their mean size), and too low in 2. On the same structures the error was 0.26 eV (30%) in HSE06-D3(BJ), 0.28 eV (33%) in rev-vdW-DF2, 0.48 eV (56%) in RPBE. Of 5 differences over 0.3 eV between those cases, r²SCAN+rVV10 had the right sign in 3, and was off by 0.45 eV (55%) on average. One reference was measured in supercritical CO₂, and one is our slope through two measured rates. No barrier of a metal precursor, or on a nitride, was checked. As a rough test of energies, one molecule's ligand exchanges in r²SCAN+rVV10 released this share of a whole cycle's measured heat, which includes the film's condensation: 72% for Al₂O₃.", "In 97 random steps of this kind, searched with one potential, a second search with twice the tries found a path more than 0.1 eV lower, or one with no barrier, in 16, where barriers averaged 0.9 eV. Three slower ones hadn't ended, and neither search can find a mechanism that wasn't among its routes.", "On our structures, mostly of non-metals, VASP's single points repeated 133 of r²SCAN+rVV10's barriers to 0.008 eV on average (1% of their mean size), and 159 reaction energies to 0.012 eV (1%). A finer k-mesh moved such values by under 0.01 eV on average (under 1%), and by 0.17 eV at most.", "Energies are electronic ones, extrapolated to no smearing, with no zero-point, thermal or entropy terms and no spin–orbit coupling. They hold for this slab and coverage, and the slab's size wasn't varied for this case."], "reacting_bonds": {"site_and_mechanism": "at an O atom bonded to two Zr, with the proton of a neighbour, an OH bonded to two Zr", "bonds_to_form": ["H120–C122", "Al121–O106"], "bonds_to_break": ["O116–H120", "Al121–C122"]}, "outcome": "One saddle was found on the path.", "values": [{"quantity": "barrier", "definition": "The energy of the saddle less that of the path's start.", "eV": {"r²SCAN+rVV10": 0.7, "HSE06-D3(BJ)": 0.78, "rev-vdW-DF2": 0.62, "RPBE": 0.59, "ωB97M-V": 0.9}, "agreement": "The slab's 4 methods with dispersion span 0.28 eV, or 40% of r²SCAN+rVV10's value.", "zero_point_term_to_add_eV": {"r²SCAN+rVV10": -0.09}}, {"quantity": "saddle's energy from the gas", "definition": "The energy of the saddle less that of the reactants apart. It's negative where the saddle lies below the gas's level.", "eV": {"r²SCAN+rVV10": -1.52, "HSE06-D3(BJ)": -1.57, "rev-vdW-DF2": -1.26, "RPBE": -0.1, "ωB97M-V": -1.37}, "agreement": "The slab's 4 methods with dispersion agree on the sign, and span 0.31 eV, or 20% of r²SCAN+rVV10's value. RPBE, without dispersion, has the same sign as r²SCAN+rVV10.", "zero_point_term_to_add_eV": {"r²SCAN+rVV10": -0.02}}, {"quantity": "reverse barrier", "definition": "The energy of the saddle less that of the path's end.", "eV": {"r²SCAN+rVV10": 0.97, "HSE06-D3(BJ)": 1.03, "rev-vdW-DF2": 1.0, "RPBE": 1.25, "ωB97M-V": 1.08}, "agreement": "The slab's 4 methods with dispersion span 0.11 eV, or 11% of r²SCAN+rVV10's value.", "zero_point_term_to_add_eV": {"r²SCAN+rVV10": -0.11}}, {"quantity": "adsorption energy", "definition": "The energy of the path's start less that of the reactants apart. It's negative where the gas binds, before it reacts. Only places near the reacting sites were searched.", "eV": {"r²SCAN+rVV10": -2.22, "HSE06-D3(BJ)": -2.36, "rev-vdW-DF2": -1.88, "RPBE": -0.69, "ωB97M-V": -2.27}, "agreement": "The slab's 4 methods with dispersion agree on the sign, and span 0.48 eV, or 22% of r²SCAN+rVV10's value. RPBE, without dispersion, has the same sign as r²SCAN+rVV10.", "zero_point_term_to_add_eV": {"r²SCAN+rVV10": 0.06}}, {"quantity": "reaction energy", "definition": "The energy of the products apart less that of the reactants apart. It's negative where the step releases energy. The surface after was relaxed from this path's end, and may not be in its lowest form.", "eV": {"r²SCAN+rVV10": -2.32, "HSE06-D3(BJ)": -2.41, "rev-vdW-DF2": -2.12, "RPBE": -1.5, "ωB97M-V": -2.26}, "agreement": "The slab's 4 methods with dispersion agree on the sign, and span 0.29 eV, or 13% of r²SCAN+rVV10's value. RPBE, without dispersion, has the same sign as r²SCAN+rVV10.", "zero_point_term_to_add_eV": {"r²SCAN+rVV10": 0.03}}, {"quantity": "reaction energy to the lowest product found", "definition": "The same equation's energy, to the lowest product of a separate search over sites and conformers, which a learned potential proposed and DFT relaxed. No path to that product was calculated. This case's series take this value. Its route or site, before it relaxed: at an OH bonded to two Zr, with that group's own hydrogen. In it O103 is bonded to Al121, Zr94 and Zr99; Al121 is bonded to O103, O105, C122, O114 and Cl130.", "eV": {"r²SCAN+rVV10": -3.86, "HSE06-D3(BJ)": -3.91, "rev-vdW-DF2": -3.53, "RPBE": -2.64, "ωB97M-V": -3.88}, "agreement": "The slab's 4 methods with dispersion agree on the sign, and span 0.38 eV, or 10% of r²SCAN+rVV10's value. RPBE, without dispersion, has the same sign as r²SCAN+rVV10."}, {"quantity": "reaction energy before anything leaves", "definition": "The energy of the path's end less that of the reactants apart.", "eV": {"r²SCAN+rVV10": -2.49, "HSE06-D3(BJ)": -2.61, "rev-vdW-DF2": -2.26, "RPBE": -1.35, "ωB97M-V": -2.44}, "agreement": "The slab's 4 methods with dispersion agree on the sign, and span 0.35 eV, or 14% of r²SCAN+rVV10's value. RPBE, without dispersion, has the same sign as r²SCAN+rVV10.", "zero_point_term_to_add_eV": {"r²SCAN+rVV10": 0.08}}, {"quantity": "desorption energy of what leaves", "definition": "The energy of the products apart less that of the path's end. It includes the surface's relaxation afterwards, and no barrier to it was searched for.", "eV": {"r²SCAN+rVV10": 0.17, "HSE06-D3(BJ)": 0.2, "rev-vdW-DF2": 0.14, "RPBE": -0.15, "ωB97M-V": 0.18}, "agreement": "The slab's 4 methods with dispersion agree on the sign, and span 0.06 eV, or 35% of r²SCAN+rVV10's value. RPBE, without dispersion, has the opposite sign to r²SCAN+rVV10.", "zero_point_term_to_add_eV": {"r²SCAN+rVV10": -0.05}}], "rate_constants": {"about": "log₁₀ of rates in s⁻¹ over one saddle at one site, by harmonic transition-state theory. Each takes its method's energies, and r²SCAN+rVV10's quantum vibrations of the atoms that the zero-point terms cover, with those under 50 cm⁻¹ raised to that. The spread is that of the methods with dispersion. It isn't the whole error, since tunnelling, other paths, anharmonic motion and the other atoms' entropy are left out. None is given where a barrier is too low for the theory, or from a molecule that the method binds by under 3kT. They haven't been checked against measurements, and aren't rates of growth or etching.", "tables": [{"of": "From the path's start over the saddle. The molecule can desorb instead, so this doesn't rank gases by how readily they react.", "rates": [{"celsius": 100, "log10_per_second": {"r²SCAN+rVV10": 4.4, "HSE06-D3(BJ)": 3.3, "rev-vdW-DF2": 5.4, "RPBE": 5.9, "ωB97M-V": 1.6}, "spread_in_decades": 3.8}, {"celsius": 200, "log10_per_second": {"r²SCAN+rVV10": 6.2, "HSE06-D3(BJ)": 5.3, "rev-vdW-DF2": 7.0, "RPBE": 7.3, "ωB97M-V": 4.0}, "spread_in_decades": 3.0}, {"celsius": 300, "log10_per_second": {"r²SCAN+rVV10": 7.3, "HSE06-D3(BJ)": 6.6, "rev-vdW-DF2": 8.0, "RPBE": 8.3, "ωB97M-V": 5.5}, "spread_in_decades": 2.5}, {"celsius": 400, "log10_per_second": {"r²SCAN+rVV10": 8.1, "HSE06-D3(BJ)": 7.5, "rev-vdW-DF2": 8.7, "RPBE": 8.9, "ωB97M-V": 6.6}, "spread_in_decades": 2.1}]}, {"of": "Backwards from the path's end over the saddle. The molecule can desorb instead, so this doesn't rank gases by how readily they react.", "rates": [{"celsius": 100, "log10_per_second": {"r²SCAN+rVV10": 0.0, "HSE06-D3(BJ)": -0.7, "rev-vdW-DF2": null, "RPBE": null, "ωB97M-V": -1.3}}, {"celsius": 200, "log10_per_second": {"r²SCAN+rVV10": 2.4, "HSE06-D3(BJ)": 1.8, "rev-vdW-DF2": null, "RPBE": null, "ωB97M-V": 1.4}}]}]}, "states": {"about": "All of these are r²SCAN+rVV10's, unless a key names another method. An atom's number is its place in the cell, and a bonded neighbour is any atom within about 1.3 times the sum of the covalent radii, which at a saddle can be a mere contact. Energies count from the surface before the step, with any arriving gas far away. An imaginary wavenumber is from DFT's curvature along a direction that the optimiser's model gave, so its size is a lower limit. Stiff vibrations are the harmonic ones above 1300 cm⁻¹, of the atoms around the reacting bonds alone. A slab's gap and edges are those of the whole thin slab at its k-points, surface states and underside included, so they aren't the material's own. Where a molecule has no bound empty level, its LUMO is a state of its box. The dipole is the whole cell's, and is positive where its positive end is on top.", "in_order": [{"state": "the surface before the step", "is": "a minimum", "lengths_Å": {"O116–H120": 0.96}, "stiff_vibrations_per_cm": [3842], "bonded_neighbours_Å": {"O106": "Zr100 1.96, Zr96 2.02", "O116": "H120 0.96, Zr99 2.16, Zr96 2.22", "H120": "O116 0.96"}, "bader_charges_e": {"O106": -1.25, "O116": -1.28, "H120": 0.6}, "gap_eV": {"r²SCAN+rVV10": 4.4, "HSE06-D3(BJ)": 5.53}, "band_edges_from_the_vacuum_eV": {"r²SCAN+rVV10": {"highest_filled": -7.09, "lowest_empty": -2.69}, "HSE06-D3(BJ)": {"highest_filled": -7.85, "lowest_empty": -2.32}}, "dipole_e_Å": -0.02}, {"state": "the arriving gas", "is": "a molecule of AlC₂H₆Cl", "lengths_Å": {"Al121–C122": 1.94}, "bonded_neighbours_Å": {"Al121": "C126 1.94, C122 1.94, Cl130 2.11", "C122": "H125 1.09, H124 1.09, H123 1.09, Al121 1.94"}, "bader_charges_e": {"Al121": 2.36, "C122": -0.77}, "homo_lumo_gap_eV": {"r²SCAN+rVV10": 5.82, "HSE06-D3(BJ)": 6.49}}, {"state": "the path's start", "is": "a minimum", "energy_eV": -2.22, "lengths_Å": {"H120–C122": 2.06, "Al121–O106": 1.82, "O116–H120": 0.97, "Al121–C122": 1.98}, "bonded_neighbours_Å": {"O106": "Al121 1.82, Zr100 2.12, Zr96 2.12", "O116": "H120 0.97, Zr99 2.13, Zr96 2.15", "H120": "O116 0.97", "Al121": "O106 1.82, C126 1.96, C122 1.98, Cl130 2.26", "C122": "H123 1.10, H124 1.10, H125 1.10, Al121 1.98"}, "bader_charges_e": {"O106": -1.47, "O116": -1.29, "H120": 0.61, "Al121": 2.44, "C122": -0.73, "sum over the atoms from the gas": 0.08}, "gap_eV": {"r²SCAN+rVV10": 3.55, "HSE06-D3(BJ)": 4.51}, "dipole_e_Å": -0.2, "other_bonds_since_the_reactants": "Zr100–Cl130 formed"}, {"state": "the saddle", "is": "a saddle", "energy_eV": -1.52, "lengths_Å": {"H120–C122": 1.29, "Al121–O106": 1.76, "O116–H120": 1.37, "Al121–C122": 2.14}, "angles_deg": {"O116–H120–C122": 167, "Al121–C122–H120": 69, "C122–Al121–O106": 118}, "imaginary_wavenumber_per_cm": 789, "bonded_neighbours_Å": {"O106": "Al121 1.76, Zr100 2.12, Zr96 2.16", "O116": "Zr99 2.06, Zr96 2.06", "H120": "C122 1.29", "Al121": "O106 1.76, C126 1.94, C122 2.14, Cl130 2.18", "C122": "H124 1.09, H125 1.09, H123 1.10, H120 1.29, Al121 2.14"}, "bader_charges_e": {"O106": -1.49, "O116": -1.27, "H120": 0.39, "Al121": 2.46, "C122": -0.6}, "gap_eV": {"r²SCAN+rVV10": 4.21, "HSE06-D3(BJ)": 5.29}, "dipole_e_Å": 0.14, "other_bonds_since_the_reactants": "Zr100–Cl130 formed"}, {"state": "the path's end", "is": "a minimum", "energy_eV": -2.49, "lengths_Å": {"H120–C122": 1.09, "Al121–O106": 1.79, "O116–H120": 2.8, "Al121–C122": 4.2}, "bonded_neighbours_Å": {"O106": "Al121 1.79, Zr100 2.11, Zr96 2.18", "O116": "Zr96 1.99, Zr99 2.00", "H120": "C122 1.09", "Al121": "O106 1.79, O115 1.84, C126 1.93, Cl130 2.19", "C122": "H123 1.09, H125 1.09, H124 1.09, H120 1.09"}, "bader_charges_e": {"O106": -1.47, "O116": -1.23, "H120": 0.02, "Al121": 2.48, "C122": 0.01}, "gap_eV": {"r²SCAN+rVV10": 4.18, "HSE06-D3(BJ)": 5.27}, "dipole_e_Å": -0.03, "other_bonds_since_the_reactants": "Zr100–Cl130 and O115–Al121 formed"}, {"state": "the surface after the step", "is": "a minimum", "lengths_Å": {"Al121–O106": 1.78}, "stiff_vibrations_per_cm": [1444, 1446, 3019, 3088, 3101], "bonded_neighbours_Å": {"O106": "Al121 1.78, Zr100 2.10, Zr96 2.17", "O116": "Zr96 1.99, Zr99 1.99", "Al121": "O106 1.78, O115 1.84, C126 1.93, Cl130 2.19"}, "bader_charges_e": {"O106": -1.47, "O116": -1.23, "Al121": 2.48}, "gap_eV": {"r²SCAN+rVV10": 4.18, "HSE06-D3(BJ)": 5.27}, "band_edges_from_the_vacuum_eV": {"r²SCAN+rVV10": {"highest_filled": -6.94, "lowest_empty": -2.76}, "HSE06-D3(BJ)": {"highest_filled": -7.66, "lowest_empty": -2.4}}, "dipole_e_Å": -0.05, "other_bonds_since_the_reactants": "Zr100–Cl130 and O115–Al121 formed"}, {"state": "the leaving gas", "is": "a molecule of CH₄", "lengths_Å": {"H120–C122": 1.09}, "bonded_neighbours_Å": {"H120": "C122 1.09", "C122": "H123 1.09, H125 1.09, H124 1.09, H120 1.09"}, "bader_charges_e": {"H120": -0.01, "C122": 0.02}, "homo_lumo_gap_eV": {"r²SCAN+rVV10": 9.74, "HSE06-D3(BJ)": 10.18}}]}, "structures": {"about": "Positions in Å of the reacting groups and the atoms that hold them, with the vacuum along +z. The slab is periodic in its plane, so two bonded atoms may be printed a cell apart. The minima and saddles are r²SCAN+rVV10's.", "the path's start": "Zr96 6.80 2.82 15.55; Zr99 8.96 5.45 15.82; Zr100 8.95 0.25 15.96; O106 7.35 1.27 16.89; O115 8.07 -1.39 17.04; O116 8.16 3.79 16.91; H120 8.05 3.71 17.86; Al121 7.48 1.28 18.71; C122 7.23 3.02 19.62; H123 7.00 2.76 20.66; H124 6.37 3.60 19.27; H125 8.08 3.70 19.69; C126 6.35 -0.11 19.51; H127 6.48 -1.12 19.14; H128 5.29 0.15 19.39; H129 6.52 -0.14 20.59; Cl130 9.69 0.83 18.59", "the saddle": "Zr96 6.83 2.87 15.54; Zr99 8.91 5.40 15.86; Zr100 8.95 0.24 15.91; O106 7.39 1.29 16.89; O115 8.06 -1.30 17.13; O116 8.06 3.83 16.89; H120 7.83 3.50 18.20; Al121 7.71 1.49 18.62; C122 7.55 3.46 19.45; H123 8.10 2.97 20.26; H124 6.48 3.46 19.69; H125 7.89 4.49 19.49; C126 6.53 0.48 19.77; H127 6.56 -0.58 19.52; H128 5.48 0.80 19.67; H129 6.78 0.58 20.83; Cl130 9.85 1.08 18.60", "the path's end": "Zr96 6.86 2.87 15.59; Zr99 8.87 5.38 15.92; Zr100 9.04 0.26 15.84; O106 7.41 1.16 16.84; O115 8.08 -1.13 17.41; O116 7.94 3.91 16.89; H120 6.39 3.70 19.22; Al121 7.71 0.37 18.41; C122 5.39 3.64 19.66; H123 5.46 3.55 20.74; H124 4.88 2.77 19.26; H125 4.82 4.54 19.41; C126 6.48 0.22 19.89; H127 6.72 -0.66 20.50; H128 5.45 0.09 19.55; H129 6.51 1.09 20.55; Cl130 9.77 1.05 18.65"}, "run_times": ["search for the step's paths with the learned potential PET-MAD and D3(BJ) (130 atoms): 4,212 s on 16 vCPUs (AMD EPYC).", "first guesses at the step's saddles with the learned potential PET-MAD and D3(BJ) (130 atoms): 506 s on 16 vCPUs (AMD EPYC).", "searches for saddles and their ends with a learned potential, and not DFT, 3 runs (130 atoms): 38 to 280 s each on one shared H100.", "turning groups about their bonds, with no energies: 2 s on 4 vCPUs (AMD EPYC).", "relaxations with a learned potential, and not DFT, 2 runs (125 to 130 atoms): 39 to 42 s each on one shared H100.", "checks of the proposed structures with the learned potential PET-MAD and D3(BJ), 2 runs (130 atoms): 49 to 376 s each on 8 vCPUs (Intel Xeon).", "r²SCAN+rVV10 relaxation in our DFT code, with the learned potential PET-MAD choosing the steps, 8 runs (120 to 130 atoms): 49 to 148 s each on 16 vCPUs (AMD EPYC, Intel Xeon).", "r²SCAN+rVV10 single point in our DFT code, with a search for lower electronic states, 11 runs (120 to 130 atoms): 67 to 252 s each on 16 vCPUs (AMD EPYC, Intel Xeon).", "r²SCAN+rVV10 relaxation of a molecule in our DFT code, with the learned potential PET-MAD choosing the steps, 3 runs (5 to 10 atoms): 15 to 41 s each on 8 vCPUs (AMD EPYC, Intel Xeon).", "r²SCAN+rVV10 single point of a molecule in our DFT code, with a search for lower electronic states, 3 runs (5 to 10 atoms): 17 to 28 s each on 8 vCPUs (AMD EPYC, Intel Xeon).", "r²SCAN+rVV10 search for saddles and their ends in our DFT code, with the learned potential PET-MAD choosing the steps (130 atoms): 1,746 s on 16 vCPUs (Intel Xeon).", "search for the lowest product with the learned potential PET-MAD and D3(BJ) (130 atoms): 400 s on 16 vCPUs (AMD EPYC).", "rev-vdW-DF2 single point in our DFT code, with a search for lower electronic states, 2 runs (120 to 125 atoms): 54 to 91 s each on 16 vCPUs (AMD EPYC, Intel Xeon).", "RPBE single point in our DFT code, with a search for lower electronic states, 2 runs (120 to 125 atoms): 53 to 152 s each on 16 vCPUs (AMD EPYC, Intel Xeon).", "HSE06-D3(BJ) single point in our DFT code, with a search for lower electronic states (125 atoms): 733 s on 16 vCPUs (Intel Xeon).", "ωB97M-V single point in our DFT code, with a search for lower electronic states (125 atoms): 1,537 s on 16 vCPUs (AMD EPYC).", "rev-vdW-DF2 single point of a molecule in our DFT code, with a search for lower electronic states, 2 runs (5 to 10 atoms): 11 to 33 s each on 8 vCPUs (AMD EPYC).", "RPBE single point of a molecule in our DFT code, with a search for lower electronic states, 2 runs (5 to 10 atoms): 7 to 11 s each on 8 vCPUs (AMD EPYC).", "HSE06-D3(BJ) single point of a molecule in our DFT code, with a search for lower electronic states, 2 runs (5 to 10 atoms): 12 to 23 s each on 8 vCPUs (AMD EPYC).", "ωB97M-V single point of a molecule in our DFT code, with a search for lower electronic states, 2 runs (5 to 10 atoms): 30 to 60 s each on 8 vCPUs (AMD EPYC).", "HSE06-D3(BJ) single point in our DFT code, with a search for lower electronic states (120 atoms): 13 s on one H200.", "ωB97M-V single point in our DFT code, with a search for lower electronic states (120 atoms): 42 s on one H200.", "rev-vdW-DF2 single points on 4 structures in our DFT code, with a search for lower electronic states (130 atoms): 243 s on 16 vCPUs (AMD EPYC).", "RPBE single points on 4 structures in our DFT code, with a search for lower electronic states (130 atoms): 192 s on 16 vCPUs (Intel Xeon 6975P-C).", "HSE06-D3(BJ) single points on 4 structures in our DFT code, with a search for lower electronic states (130 atoms): 1,844 s on 16 vCPUs (AMD EPYC).", "ωB97M-V single points on 4 structures in our DFT code, with a search for lower electronic states (130 atoms): 175 s on one H100.", "r²SCAN+rVV10 force constants by finite differences in our DFT code, 5 runs (120 to 130 atoms): 409 to 1,249 s each on 16 vCPUs (AMD EPYC, Intel Xeon).", "r²SCAN+rVV10 force constants by finite differences in our DFT code, 2 runs (5 to 10 atoms): 54 to 181 s each on 8 vCPUs (AMD EPYC)."]}